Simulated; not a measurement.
{"formula": "RbNa3Pa4S12", "space_group": "Im-3", "property": "refractive index and optical absorption", "method": {"name": "r²SCAN+rVV10 by independent particles, moved to HSE06's gap, without excitons, local fields, phonons or spin–orbit coupling", "program": "dft", "known_error": "In our tests on 54 crystals with direct gaps over 1.2 eV, it missed the refractive index measured below the gap by 3% on average, while Abbe numbers were about a quarter too high, and absorption near the edge was often only half the measured."}, "notes": ["If p, d or f levels of Pa form a band edge, spin–orbit coupling mixes them, which can brighten a weak or forbidden transition, though not one that parity forbids. r²SCAN+rVV10 misplaces the f levels of Pa, so the transitions from or to them are unreliable.", "The onsets share the error of HSE06's gap. In our three tests on gaps that end in an empty f level, HSE06 without spin–orbit coupling lay 0 to 1.1 eV above the measured optical gap.", "Coordinates of k are in the reciprocal axes of the conventional cell.", "The remaining notes are on the crystal's structure and ground state.", "Few compounds of Pa have been made, so a missing competing phase is likelier than usual.", "The gap in r²SCAN+rVV10 is typically 20 to 30% too narrow, by our tests.", "With spin–orbit coupling a gap in r²SCAN+rVV10 is usually too narrow, so it needn't be nearer the real one than the gap without."], "caution": "Some of these results are doubtful; see the notes after them.", "structure": {"cell": {"a": 10.095}, "sites": [["Rb", "2a", 0, 0, 0], ["Na", "6b", 0, 0.5, 0.5], ["Pa", "8c", 0.25, 0.25, 0.25], ["S", "24g", 0, 0.1934, 0.297]], "relaxed_in": "r²SCAN+rVV10", "starting_structure": "a calculated one from the Alexandria database"}, "values": {"refractive_index_at_long_wavelengths": 2.57, "electronic_permittivity": 6.61, "refractive_index_at_589_nm": 2.93, "abbe_number": null, "onset_of_direct_absorption_at_1_per_μm_eV": 2.72, "onset_above_band_gap_eV": 0.02, "onset_of_direct_absorption_at_10_per_μm_eV": 2.74, "direct_absorption_at_589_nm_per_μm": 0, "efficiency_of_an_ideal_solar_cell_0.5_μm_thick_by_direct_absorption_percent": 8.3}, "ground_state": {"method": "r²SCAN+rVV10", "program": "dft", "energy_above_hull_meV_per_atom": 44, "magnetic_order": "none"}, "notes_on_the_results": {"notes": ["Every transition is moved up by 0.72 eV, which makes the least direct gap 2.72 eV, as in HSE06. The band gap in HSE06 is 2.70 eV, and without phonons nothing is absorbed between the two.", "The transition across r²SCAN+rVV10's least direct gap, at a point near k = (0.8, 0, 0), is weak: its Kane energy 2|p|²/m is 0.57 eV, as a mean over polarisations. That is summed over the 4 transitions within about 0.03 eV of the lowest. The first transition at that point whose mean Kane energy is 1 eV or more lies 0.08 eV higher. But absorption is strong just above that gap, so the transition across the least direct gap doesn't describe the edge.", "Up to 10 eV, the mean ε₂, smoothed by 0.1 eV, has peaks of 9.6 at 2.9 eV, 8.0 at 4.7 eV, 7.9 at 6.1 eV and 5.1 at 9.2 eV.", "The index rises by 0.5729 from 656 to 486 nm, for an Abbe number of 3.4, which doesn't count, since the crystal absorbs at or near those wavelengths.", "Sunlight (AM1.5G) offers 4.0 mA/cm² above the band gap of 2.70 eV, of which a film 500 nm thick on a mirror, with no reflection at its front, absorbs 3.8. With only the radiative loss of a perfect absorber with that gap, a film's efficiency would be 8.3%.", "Spin–orbit coupling, which is left out, narrows the least direct gap by 0.22 eV, and may move the onsets by as much."]}, "run_times": {"this_property": ["HSE06 single point with band energies (20 atoms, 3×3×3 k-mesh, bands at 4 k-points): 2.4 min on 16 vCPUs (Intel Xeon).", "r²SCAN+rVV10 single point with independent-particle optics (20 atoms, 32 k-points, 221 bands, k·p interpolation between the k-points): 2.4 min on 4 vCPUs (Intel Xeon).", "r²SCAN+rVV10 single point with independent-particle optics (20 atoms, 32 k-points, 1 k-point for the optics, 84 empty bands): 42 s on 4 vCPUs (Intel Xeon).", "Together these used 51 vCPU-minutes."]}}